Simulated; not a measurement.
{"formula": "BaNdFe2O5", "space_group": "Pmma", "property": "band gap", "method": {"name": "HSE06, without phonons or spin–orbit coupling", "program": "our DFT code", "known_error": "In our tests on 44 magnetic insulators of 3d metals, HSE06 missed the measured gap, mostly an edge of absorption, by 0.7 eV on average, and was usually too wide."}, "notes": ["Whether the gap is direct is judged in the zone of the magnetic cell, which is twice as large as the crystal's primitive cell and folds its bands.", "Real 4f levels can lie within the gap, and absorb light below it.", "The remaining notes are on the crystal's structure and ground state.", "A measured crystal that otherwise matches it is reported with a distortion to a lower symmetry, which the calculated one lacks.", "Nd is calculated as trivalent, with its 4f electrons held in the core, so their moment and levels are left out. Its PAW file is pslibrary's, regenerated with an added f projector that was set by agreement with VASP.", "r²SCAN+U can choose the wrong magnetic order, or give one to a crystal that really has none."], "caution": "The crystal's structure or ground state is in some doubt; see the notes after the results.", "structure": {"cell": {"a": 8.189, "b": 3.89, "c": 7.67}, "sites": [["Ba", "2a", 0, 0, 0], ["Nd", "2c", 0, 0, 0.5], ["Fe", "2f", 0.25, 0.5, 0.2489], ["Fe", "2f", 0.25, 0.5, 0.7366], ["O", "2e", 0.25, 0, 0.3072], ["O", "2e", 0.25, 0, 0.6866], ["O", "2f", 0.25, 0.5, 0.004], ["O", "4j", 0.0137, 0.5, 0.3021]], "relaxed_in": "r²SCAN+U (U = 2.5 eV on Fe)", "starting_structure": "a measured one from the Crystallography Open Database"}, "values": {"band_gap_eV": 1.83, "gap_type": "indirect, but nearly direct", "least_direct_gap_eV": 1.84, "sizes_of_the_largest_moments_within_atomic_spheres_μB": {"Fe": 3.78, "O": 0.15}}, "ground_state": {"method": "r²SCAN+U", "program": "our DFT code", "energy_above_hull_meV_per_atom": 2, "band_gap_eV": 1.24, "magnetic_order_without_4f_moments": "antiferromagnetic"}, "notes_on_the_results": {"notes": ["The remaining notes are on the crystal's structure and ground state.", "The crystal's relaxation began in space group Pmc2_1 with 18 atoms in the primitive cell, and ended within 0.03 Å of the higher symmetry of space group Pmma.", "The lowest calculated mixture of competing phases rests on the fitted energy of Fe, with which that metal's compounds are usually off by 0.1 eV for each of its atoms, and seldom by over 0.3. Alloys and other metal-rich compounds of Fe are left out in r²SCAN+U, and one of them might lower the mixture."]}, "run_times": {"this_property": ["Our DFT code, HSE06 single point with band energies (36 atoms, 3×3×3 k-mesh, bands at 8 k-points, spin-polarised): 17 min on 32 vCPUs (AMD EPYC)."]}}